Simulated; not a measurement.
{"material": "amorphous Hf₄₇Al₃₁La₁₃Si₉ oxide", "family": "amorphous high-κ oxides", "design": {"base": "Hf", "second": "Si", "second_percent": 9, "third": "La", "third_percent": 13, "fourth": "Al", "fourth_percent": 31, "nitrogen": 0}, "nominal_atomic_percent": {"Al": 11.15, "Hf": 16.91, "La": 4.68, "O": 64.03, "Si": 3.24}, "method": "One cell of this glass, which learned potentials quenched from the melt and DFT then relaxed. One cell's values scatter about the glass's. Springs kept the hot anions from pairing. So fast a quench leaves more disorder than a real glass has, and the composition may really crystallise or unmix. VASP then calculated the cells in r²SCAN+rVV10 at one k-point, without spin. A cell counts as relaxed if no force is over 0.15 eV/Å. A learned potential proposes how the ions follow a strain or a field, and directions in which it slides are pinned. That can leave one cell's modulus a fifth too high. The moduli are Voigt's averages, an upper bound. Neighbours are counted within 1.32 times the cation's usual distance to its three nearest anions, and their means are over the cations. The mean bond length averages each kind of bond's median. The formation energy is from the elements' crystals and molecules, whose runs had their own cutoff and k-meshes, with no correction. The electrons' responses are plain r²SCAN's. The spectrum is of independent electrons on a finer mesh, with the empty bands raised by HSE06's shift. Tauc's line is fitted where α is 30,000 to 200,000 per cm, and no gap is given where it ends well below the cells' lowest transitions. The index is at 633 nm, from ε∞ in a finite field, with that spectrum's dispersion.", "check_against_measurements": {"summary": "Against measurements on dense films and bulk glasses of oxides and oxynitrides, this method's mean error, and its root-mean-square error in a change, were: density 1% low and 5% (45 cases); Young's modulus 18% low and 21% (29 cases); index 1% high and 3% (34 cases); dielectric constant κ 3% low and 37% (76 cases); Tauc gap 13% low and 23% (31 cases, and 1 with no value). Over amorphous materials of all sorts, they were 1% high and 2% for 50 bond lengths, and 1% high and 13% for 53 coordination numbers. No formation energy or thermal conductivity was compared.", "properties": {"density": {"bar": "met", "least_change_taken_as_resolved": "12%"}, "Young's modulus": {"bar": "missed, with an error in a change of 21% (23% among films), against a bar of 11% and 64% for predicting no change", "least_change_taken_as_resolved": "26%"}, "refractive index": {"bar": "missed, with an error in a change of 4.1% among films, against a bar of 3.5% and 19% for predicting no change", "least_change_taken_as_resolved": "7%"}, "dielectric constant κ": {"bar": "missed, with an error in a change of 37% (45% among films), against a bar of 15% and 90% for predicting no change", "least_change_taken_as_resolved": "57%"}, "Tauc gap": {"bar": "missed, with an error in a change of 23%, against a bar of 9% and 39% for predicting no change", "least_change_taken_as_resolved": "26%"}, "mean bond length": {"bar": "missed, with an error in a change of 2.7% among films, against a bar of 2% and 22% for predicting no change", "least_change_taken_as_resolved": "4%"}, "mean coordination number": {"bar": "missed, with an error in a change of 13% (15% among films), against a bar of 10% and 69% for predicting no change", "least_change_taken_as_resolved": "17%"}}}, "atoms_in_the_cell": {"Al": 11, "Hf": 17, "La": 5, "O": 64, "Si": 3}, "density_g_per_cm3": 6.662, "youngs_modulus_gpa": 131.48, "mean_coordination": 5.667, "mean_bond_length_angstrom": 2.088, "formation_energy_ev_per_atom": -3.539, "bulk_modulus_gpa": 109.721, "shear_modulus_gpa": 50.558, "failures": [], "structure_from_the_learned_potential": {"cubic_cell_side_angstrom": 10.897, "positions_angstrom": {"Al": [[1.716, 4.964, 0.3], [1.915, 7.756, 4.524], [4.951, 9.286, 10.635], [2.049, 10.511, 0.519], [7.953, 6.629, 2.987], [1.157, 1.198, 9.419], [3.13, 9.972, 8.294], [3.698, 9.743, 2.639], [1.1, 7.886, 7.508], [0.77, 2.163, 4.672], [9.125, 8.629, 9.044]], "Hf": [[8.769, 0.561, 4.516], [7.369, 6.499, 6.772], [3.38, 2.376, 7.081], [4.709, 6.527, 1.578], [9.829, 8.038, 4.831], [7.186, 6.567, 10.204], [2.841, 10.514, 5.359], [8.591, 3.651, 4.744], [8.553, 1.09, 9.469], [5.115, 7.433, 4.841], [10.278, 1.374, 1.636], [3.848, 4.53, 4.684], [10.543, 10.504, 7.093], [5.497, 1.679, 3.976], [0.312, 5.082, 3.303], [4.119, 3.529, 10.405], [9.704, 9.233, 1.297]], "La": [[6.739, 3.302, 7.577], [3.724, 6.122, 7.896], [7.317, 3.751, 1.611], [0.43, 4.211, 7.507], [6.196, 10.238, 7.1]], "O": [[3.819, 2.752, 3.159], [7.019, 6.331, 1.56], [1.876, 2.428, 8.436], [6.983, 1.198, 8.272], [1.032, 2.187, 2.876], [0.213, 4.473, 9.9], [6.389, 5.614, 8.571], [2.79, 4.247, 6.52], [1.639, 10.463, 7.131], [0.378, 5.092, 1.427], [7.154, 1.985, 10.751], [2.526, 3.285, 0.903], [6.795, 0.291, 4.734], [2.272, 9.295, 3.706], [1.2, 6.184, 7.546], [8.445, 2.024, 5.885], [10.748, 0.804, 5.359], [7.22, 7.041, 4.523], [9.339, 6.89, 6.221], [4.07, 9.039, 5.703], [10.515, 0.957, 8.575], [4.893, 2.775, 5.659], [3.541, 9.449, 0.846], [0.841, 1.214, 0.248], [2.303, 1.712, 5.388], [6.794, 3.366, 3.887], [3.16, 6.668, 5.075], [2.091, 4.54, 3.809], [4.756, 9.652, 8.956], [5.416, 4.718, 0.394], [4.57, 1.629, 10.871], [10.738, 3.667, 4.978], [3.961, 0.383, 7.086], [2.764, 0.631, 1.861], [9.207, 0.12, 0.33], [8.497, 5.077, 10.614], [0.488, 6.988, 3.825], [5.315, 5.645, 6.035], [9.094, 7.982, 2.851], [0.668, 9.464, 0.951], [8.164, 4.65, 6.391], [9.531, 2.936, 0.623], [6.156, 8.046, 6.577], [9.048, 3.117, 8.965], [9.136, 9.746, 5.667], [9.735, 10.629, 2.84], [4.927, 5.647, 3.373], [6.178, 10.38, 0.342], [4.723, 8.237, 2.9], [2.907, 6.099, 1.111], [8.998, 5.18, 3.312], [2.273, 10.744, 9.653], [8.049, 7.394, 8.506], [2.679, 8.251, 8.129], [6.165, 1.512, 2.081], [8.614, 10.178, 8.41], [10.701, 8.744, 8.296], [5.471, 7.582, 10.735], [2.793, 4.895, 9.721], [4.597, 3.255, 8.479], [0.797, 8.466, 5.797], [4.222, 0.083, 3.879], [8.785, 8.171, 10.723], [9.152, 2.194, 3.218]], "Si": [[9.626, 3.974, 10.257], [2.6, 2.231, 2.185], [5.975, 1.059, 0.524]]}}, "structure_relaxed_by_dft": {"cubic_cell_side_angstrom": 10.857, "positions_angstrom": {"Al": [[1.653, 4.895, 0.37], [2.02, 7.826, 4.551], [4.924, 9.195, 10.593], [2.043, 10.349, 0.527], [7.867, 6.645, 2.976], [1.302, 1.151, 9.463], [3.2, 9.895, 8.243], [3.647, 9.694, 2.608], [1.115, 7.892, 7.465], [0.942, 2.414, 4.632], [9.112, 8.708, 8.983]], "Hf": [[8.83, 0.675, 4.53], [7.228, 6.654, 6.666], [3.529, 2.256, 7.081], [4.611, 6.407, 1.54], [9.861, 8.198, 4.775], [7.197, 6.687, 10.148], [2.705, 10.463, 5.292], [8.518, 3.729, 4.708], [8.65, 1.252, 9.512], [4.93, 7.281, 4.728], [10.267, 1.39, 1.664], [3.768, 4.393, 4.643], [10.58, 10.613, 7.098], [5.512, 1.583, 3.99], [0.296, 5.144, 3.433], [3.971, 3.384, 10.267], [9.658, 9.209, 1.298]], "La": [[6.817, 3.401, 7.579], [3.751, 6.08, 7.931], [7.177, 3.737, 1.58], [0.618, 4.124, 7.591], [6.45, 10.197, 7.207]], "O": [[3.804, 2.643, 3.176], [6.956, 6.332, 1.516], [2.248, 2.387, 8.705], [7.054, 1.282, 8.318], [1.08, 1.933, 2.88], [0.21, 4.593, 9.931], [6.452, 5.722, 8.497], [2.808, 4.117, 6.57], [1.712, 10.508, 7.183], [0.36, 4.824, 1.581], [7.143, 1.948, 10.771], [2.494, 3.184, 0.919], [6.867, 0.302, 4.765], [2.132, 9.36, 3.564], [1.162, 6.182, 7.35], [8.422, 2.127, 5.894], [10.802, 0.969, 5.379], [6.992, 6.955, 4.446], [9.165, 7.099, 6.115], [3.464, 8.599, 5.538], [10.644, 1.178, 8.557], [4.952, 2.726, 5.66], [3.522, 9.289, 0.821], [0.902, 1.085, 0.31], [2.357, 1.711, 5.454], [6.756, 3.288, 3.817], [2.989, 6.353, 4.703], [1.871, 4.039, 4.004], [4.83, 9.595, 8.909], [5.227, 4.57, 0.414], [4.572, 1.515, 10.704], [10.592, 3.741, 5.046], [4.069, 0.214, 6.933], [2.9, 0.524, 1.819], [9.207, 0.113, 0.347], [8.439, 5.124, 10.584], [0.518, 7.061, 3.857], [5.153, 5.605, 6.005], [8.991, 8.014, 2.875], [0.652, 9.301, 0.919], [7.985, 4.823, 6.238], [9.495, 2.82, 0.425], [5.879, 8.124, 6.381], [9.055, 3.276, 8.841], [9.145, 9.864, 5.72], [9.747, 10.599, 2.867], [4.889, 5.451, 3.284], [6.185, 10.255, 0.355], [4.608, 8.122, 2.848], [2.761, 6.042, 1.204], [8.975, 5.242, 3.304], [2.331, 10.599, 9.642], [7.766, 7.79, 8.379], [2.679, 8.192, 8.166], [6.05, 1.431, 2.066], [8.77, 10.334, 8.433], [10.681, 8.752, 8.248], [5.382, 7.472, 10.652], [2.718, 4.895, 9.706], [4.682, 3.355, 8.398], [0.806, 8.607, 5.787], [4.251, 10.795, 3.971], [8.791, 8.118, 10.631], [9.142, 2.269, 3.164]], "Si": [[9.578, 4.05, 10.207], [2.612, 2.105, 2.171], [5.948, 0.984, 0.503]]}}, "run_times": ["melt and quench on the learned potential PET-MAD-S 1.6 (with VASP's single points, to correct its pressure), 6 runs (100 to 103 atoms): 5,122 to 7,301 s each on 4 vCPUs (AMD EPYC, Intel Xeon).", "r²SCAN+rVV10 relaxation in VASP, 6 runs (100 to 103 atoms): 490 to 1,440 s each on 16 vCPUs (AMD EPYC).", "r²SCAN response to a field in VASP, 4 runs (100 to 103 atoms): 1,271 to 3,599 s each on 16 vCPUs (AMD EPYC, Intel Xeon).", "r²SCAN+rVV10 force constants in VASP, 4 runs (100 to 103 atoms): 612 to 1,313 s each on 16 vCPUs (AMD EPYC, Intel Xeon).", "r²SCAN+rVV10 elastic constants in VASP, 6 runs (100 to 103 atoms): 1,021 to 4,231 s each on 16 vCPUs (AMD EPYC, Intel Xeon).", "HSE06 levels in VASP, 4 runs (100 to 103 atoms): 265 to 402 s each on 16 vCPUs (AMD EPYC).", "r²SCAN optical spectrum in VASP, 4 runs (100 to 103 atoms): 524 to 1,551 s each on 16 vCPUs (AMD EPYC, Intel Xeon)."]}